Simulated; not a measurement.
{"material": "P2₁/c La₂SiO₅(010) on Fm-3m HfN(100)", "what": "A dielectric film's permittivity, and the inverse capacitance of its ideal interface, calculated in r²SCAN+rVV10", "check_against_measurements": "The interface capacitance from this method failed its check against measurements, so it is only an ideal, abrupt interface's and shouldn't be taken for a real device's. On six measured capacitors it did worse than guessing, being about 60 m²/F too low for two of amorphous Al₂O₃, for which sapphire stood in, and from 7 too low to 9 too high for the others. The permittivities were far better than guessing, but also missed the bars that were set beforehand: the static one through a few crystals with soft modes, and the electronic one narrowly.", "cell": {"method": "Both lattices are from r²SCAN+rVV10 in VASP, and the electrode is strained to fit the film. This is the pair's smallest fit, whose faces needn't be those that would grow. The learned potential PET-MAD, with D3's dispersion, relaxed 32 placings and chose the endings and how the two lie. r²SCAN+rVV10 in our DFT code then relaxed the stack to 0.01 eV/Å, within any symmetry that it nearly had, and with the electrode's last 3 Å held where that potential left it. The DFT runs have no spin. It wasn't searched for unstable modes, and nothing tests whether the two would react.", "film": {"bulk_lattice_lengths_A": [9.279, 7.502, 7.012], "atoms": 112, "thickness_between_outer_atoms_A": 25.6, "plane_at_the_interface_before_relaxing": "1 O"}, "electrode": {"bulk_lattice_lengths_A": [4.514, 4.514, 4.514], "atoms": 60, "thickness_between_outer_atoms_A": 9.3, "plane_at_the_interface_before_relaxing": "6 Hf and 6 N", "strain_in_the_plane": "+2.9% and −1.9%"}, "shortest_distance_across": "2.13 Å, from the electrode's Hf to the film's O"}, "definitions": "The permittivity is along the film's normal. For a film of thickness t, 1/C per area is t/(ε ε₀) plus this one interface's inverse capacitance, and a capacitor's other interface adds its own. t counts from where the film would begin if all its atoms had the density of its middle, and each Å by which that plane is moved into the film adds 11.29/ε m²/F. A negative value only means that the film acts thinner than t. The added oxide thickness is the same quantity in Å of SiO₂. The electrode's imperfect screening is included. A small part of that, the Fermi level's rise within its bands, was worked out from its levels outside the program. Here t counts from 1.50 Å above the electrode's highest atom. Our DFT code's own output counts t from the input's dielectric_boundary, midway between the two sides, and lacks that small part, so it prints another value.", "with_relaxed_ions": {"method": "r²SCAN+rVV10, on 4×3 k-points with 0.15 eV of Gaussian smearing. A charged sheet over the film draws in 3×10¹² electrons per cm², and the values come from a straight line through the potential's change in the film. The ions relax in its field, at 0 K, with the film free along its normal and in shear but clamped in its plane. Constant forces cancel those that the first relaxation left.", "program": "Our DFT code (PAW, 500 eV)", "known_error": "The permittivity was a median of 4% from measurements at room temperature, on 39 crystals, but four of the five measured above 30 came out 18 to 110% too high. The inverse capacitance failed its check, and in trials on about 40 stacks a thicker film, a tighter relaxation or an electrode's finer k-mesh moved it by up to 0.8 m²/F, but for one that then fell into another structure.", "warnings": ["Some of these results are doubtful; see the notes after them."], "errors_from_the_lines_bend_and_any_leak_alone": {"permittivity": 0.4, "inverse_capacitance_m2_per_F": 0.3}, "static_permittivity": 14.7, "inverse_interface_capacitance_m2_per_F": -1.4, "added_oxide_thickness_A": -0.5, "notes_on_the_results": {"warnings": ["The gate stack's results may be inaccurate because the permittivity varies by 3.0% near the middle of the film. Use a thicker film of one material."]}}, "with_frozen_ions": {"method": "r²SCAN+rVV10, on 4×3 k-points with 0.15 eV of Gaussian smearing. A charged sheet over the film draws in 3×10¹² electrons per cm², and the values come from a straight line through the potential's change in the film. The ions are frozen.", "program": "Our DFT code (PAW, 500 eV)", "known_error": "The permittivity was 5% too high on average, against 36 measured crystals. This inverse capacitance wasn't compared with measurements. A k-mesh twice as fine moved it by up to 0.3 m²/F on ten electrodes. VASP repeated it within 0.5 on five of the six stacks that had a value in both codes.", "warnings": ["Some of these results are doubtful; see the notes after them."], "errors_from_the_lines_bend_and_any_leak_alone": {"permittivity": 0.01, "inverse_capacitance_m2_per_F": 0.1}, "electronic_permittivity": 3.66, "inverse_interface_capacitance_m2_per_F": -2.5, "added_oxide_thickness_A": -0.9, "notes_on_the_results": {"warnings": ["The gate stack's results may be far off because 1.2% of the carriers leaked into the film. Try fewer carriers or a smaller smearing width. If the film atoms closest to the channel are conducting, move dielectric_boundary past them."]}}, "bulk_crystal": {"method": "The dielectric response of the film's bulk crystal in r²SCAN+rVV10, along the film's normal, at 0 K and in a fixed cell", "program": "our DFT code", "known_error": "Against measurements, the electronic value was 5% too high on average (41 crystals). The static one was a median of 5% off (43), but up to 60% too high where a mode is soft, and over three times too high in rutile.", "pressure_at_this_lattice_GPa": 0.1, "static_permittivity": 14.5, "electronic_permittivity": 3.65}, "structure": {"about": "As relaxed above. The first 112 atoms are the film's.", "cell_in_the_plane_A": [[7.012, 0.0], [-2.962, 8.794]], "symbols": "O La O O La Si O O O O Si La O O La O O La O O La Si O O O O Si La O O La O O La O O La Si O O O O Si La O O La O O La O O La Si O O O O Si La O O La O O La O O La Si O O O O Si La O O La O O La O O La Si O O O O Si La O O La O O La O O La Si O O O O Si La O O La O Hf N Hf N Hf N Hf N Hf N Hf N Hf N Hf N Hf N Hf N Hf N Hf N Hf N Hf N Hf N Hf N Hf N Hf N Hf N Hf N Hf N Hf N Hf N Hf N Hf N Hf N Hf N Hf N Hf N Hf N", "positions_A": "-0.28 3.78 42.79; 0.91 5.52 41.75; -0.21 1.13 42.01; 0.99 7.84 42.00; -1.15 8.65 41.90; -0.39 2.70 41.63; -1.25 6.32 41.44; 3.25 5.45 41.17; 0.79 3.17 40.57; 5.27 2.70 40.64; 4.51 6.15 40.41; 5.13 0.22 40.34; 2.79 1.01 40.20; 4.29 7.75 40.04; 3.06 3.44 39.74; 4.81 5.27 39.09; 1.24 5.30 39.18; -0.49 3.45 38.41; 0.92 7.84 38.36; 6.34 1.06 38.30; 1.56 0.14 38.25; 1.07 6.27 37.91; 1.69 2.63 37.76; 4.18 3.19 37.51; -0.17 5.73 37.01; 2.32 6.26 36.83; 2.90 2.65 36.64; 2.40 8.75 36.44; -2.35 7.86 36.39; 3.07 1.06 36.29; 4.52 5.44 36.18; 2.69 3.60 35.38; -0.80 3.64 35.47; 1.01 5.44 34.72; 6.58 1.11 34.60; 1.17 7.85 34.54; -1.10 8.73 34.50; -0.61 2.69 34.19; -1.19 6.26 34.09; 3.34 5.68 33.86; 0.64 3.25 33.30; 5.17 2.65 33.10; 4.60 6.23 32.98; 5.09 0.17 32.68; 2.82 1.06 32.64; -2.59 7.81 32.58; 2.98 3.48 32.45; 4.81 5.27 31.71; 1.31 5.28 31.73; -0.53 3.49 31.00; 0.91 7.81 30.85; 6.33 1.06 30.80; 1.58 0.17 30.76; 1.10 6.23 30.45; 1.67 2.65 30.36; 4.15 3.25 30.12; -0.17 5.67 29.58; 2.32 6.27 29.34; 2.89 2.69 29.25; 2.41 8.75 28.93; -2.34 7.85 28.89; 3.07 1.11 28.85; 4.51 5.43 28.69; 2.67 3.64 27.97; -0.83 3.65 27.98; 1.01 5.44 27.25; 6.58 1.12 27.12; 1.17 7.86 27.06; -1.10 8.74 27.02; -0.61 2.70 26.71; -1.19 6.26 26.59; 3.34 5.67 26.39; 0.65 3.25 25.84; 5.18 2.67 25.60; 4.59 6.23 25.50; 5.09 0.20 25.21; 2.81 1.07 25.17; -2.61 7.81 25.10; 2.97 3.47 24.98; 4.77 5.29 24.20; 1.30 5.32 24.30; -0.53 3.49 23.50; 0.92 7.87 23.40; 6.33 1.06 23.31; 1.58 0.17 23.26; 1.08 6.29 23.04; 1.67 2.65 22.91; 4.14 3.19 22.67; -0.20 5.76 22.18; 2.29 6.31 21.92; 2.87 2.66 21.79; 2.41 8.81 21.46; -2.35 7.86 21.40; 3.02 1.11 21.31; 4.47 5.48 21.35; 2.65 3.67 20.55; -0.71 3.59 20.74; 0.93 5.44 19.93; -0.22 1.10 19.69; 1.13 7.90 19.57; -1.12 8.69 19.38; -0.60 2.69 19.39; -1.28 6.23 19.24; 3.20 5.77 19.06; 0.57 3.36 18.46; 4.98 2.44 18.67; 4.50 6.14 18.14; 5.15 0.15 17.83; 3.04 1.03 17.36; -2.60 7.66 17.54; 2.95 3.34 17.94; 4.69 4.87 17.16; 3.25 8.62 6.20; 1.29 0.55 6.00; 1.29 0.56 8.36; 3.25 8.62 8.34; 3.24 8.62 10.58; 1.29 0.56 10.59; 1.29 0.59 12.82; 3.25 8.61 12.80; 3.33 8.55 14.92; 1.28 0.55 15.05; 4.73 4.22 6.20; -0.19 4.95 6.00; -0.20 4.95 8.36; 4.73 4.22 8.34; 4.72 4.21 10.58; -0.20 4.95 10.60; -0.20 4.93 12.84; 4.73 4.23 12.85; 4.75 4.29 15.12; -0.19 4.96 15.11; 0.55 2.75 6.20; 2.64 3.49 6.00; 2.64 3.49 8.36; 0.55 2.75 8.34; 0.55 2.76 10.59; 2.63 3.48 10.62; 2.65 3.47 12.91; 0.55 2.75 12.86; 0.50 2.77 15.03; 2.62 3.48 15.27; 3.38 1.29 6.20; 5.47 2.02 6.00; 5.47 2.02 8.36; 3.38 1.29 8.34; 3.38 1.29 10.58; 5.47 2.02 10.62; 5.45 2.03 12.89; 3.37 1.28 12.86; 3.34 1.24 15.18; 5.46 2.00 15.24; -0.93 7.15 6.20; 1.16 7.88 6.00; 1.15 7.88 8.36; -0.93 7.15 8.34; -0.93 7.15 10.58; 1.15 7.89 10.61; 1.15 7.91 12.87; -0.93 7.15 12.83; -0.93 7.16 15.00; 1.19 7.89 15.24; 1.90 5.69 6.20; 3.99 6.42 6.00; 3.99 6.42 8.36; 1.90 5.68 8.34; 1.90 5.68 10.58; 3.99 6.42 10.58; 3.99 6.39 12.79; 1.89 5.68 12.86; 1.86 5.73 15.03; 3.99 6.43 14.97"}, "run_times": ["structure search with the learned potential PET-MAD and D3 (172 atoms): 371 s on 16 vCPUs (AMD EPYC).", "r²SCAN+rVV10 relaxation of the stack in our DFT code (172 atoms): 1,505 s on 32 vCPUs (AMD EPYC).", "r²SCAN+rVV10 gating of the stack with frozen ions in our DFT code (172 atoms): 983 s on 32 vCPUs (AMD EPYC).", "r²SCAN+rVV10 gating of the stack with relaxed ions in our DFT code (172 atoms): 4,138 s on 60 vCPUs (Intel Xeon).", "r²SCAN+rVV10 dielectric response of the bulk crystal in our DFT code (32 atoms): 319 s on 16 vCPUs (AMD EPYC)."]}